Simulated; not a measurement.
{"formula": "LiRuF5", "space_group": "C2/c", "property": "electric field gradients and quadrupole couplings", "method": {"name": "r²SCAN", "program": "dft", "known_error": "In our tests on 74 crystals, none a known magnet or with a U, 83 quadrupole couplings lay typically 10% from the measured ones, but small ones can be far off, and in four salts with nearly degenerate d orbitals Fe's Mössbauer splittings were mostly 1.6 to 3 times too large."}, "notes": ["The gradients are for atoms at rest. Vzz is the tensor's principal value of largest size. A coupling is the size of eQVzz/h, for the isotope's tabulated quadrupole moment Q (Stone, IAEA, INDC(NDS)-0833, 2021). A site's number counts its element's sites in the structure's order.", "The gradients are those of the magnetic state, whose order, uneven filling of the orbitals or slight distortion can give a site a gradient or an asymmetry that the structure's symmetry forbids. Where it makes a site's atoms differ, the largest is given. An NQR line leaves out the hyperfine field of that order, which would split it.", "The remaining notes are on the crystal's structure and ground state.", "r²SCAN can choose the wrong magnetic order, or give one to a crystal that really has none."], "caution": "Some of these results are doubtful; see the notes after them.", "values": {"sites": {"Li": {"Vzz_1e21_V_per_m2": 0.041, "asymmetry": 0.81, "Vzz_axis": "along b", "isotope": "7Li", "quadrupole_coupling_size_MHz": 0.04, "highest_NQR_line_MHz": 0.022}, "Ru": {"Vzz_1e21_V_per_m2": -16.1, "asymmetry": 0.79, "isotope": "101Ru", "quadrupole_coupling_size_MHz": 180, "highest_NQR_line_MHz": 49.2}, "F1": {"Vzz_1e21_V_per_m2": 16.5, "asymmetry": 0.25}, "F2": {"Vzz_1e21_V_per_m2": 14.9, "asymmetry": 0.25}, "F3": {"Vzz_1e21_V_per_m2": 12.9, "asymmetry": 0.17}}}, "structure": {"cell": {"a": 8.319, "b": 6.483, "c": 7.441, "beta": 116.84}, "sites": [["Li", "4e", 0, 0.4691, 0.25], ["Ru", "4a", 0, 0, 0], ["F", "4e", 0, 0.8958, 0.25], ["F", "8f", 0.0331, 0.288, 0.4593], ["F", "8f", 0.2518, 0.4578, 0.8623]], "relaxed_in": "r²SCAN", "starting_structure": "a calculated one from the Alexandria database"}, "ground_state": {"method": "r²SCAN", "program": "dft", "energy_above_hull_meV_per_atom": 22, "magnetic_order": "antiferromagnetic"}, "notes_on_the_results": {"notes": ["Where the asymmetry is near 1, Vzz's sign and axis say little.", "The remaining notes are on the crystal's structure and ground state.", "Without a U, the gap in r²SCAN of a compound with moments on an open d shell can be several times too narrow.", "The ground state leaves out spin–orbit coupling, which is strong on Ru, and can change or remove the moments, and with them the order and any gap."]}, "run_times": {"this_property": ["r²SCAN single point with electric field gradients (14 atoms, 245 k-points, spin-polarised): 16 s on 16 vCPUs (AMD EPYC)."]}}